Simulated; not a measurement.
{"formula": "BaAuZn2", "space_group": "R3m", "property": "plasma frequency and Fermi velocity", "method": {"name": "r²SCAN", "program": "The DFT code and BoltzTraP2 26.3.1", "known_error": "In our tests on 28 metals, its plasma frequencies missed the measured ones by 13% in the median and were mostly too high, most of all in the magnets Fe and FeSn, at 1.7 and 2.6 times the measured."}, "notes": ["BoltzTraP2 interpolated the bands from 264 irreducible k-points. The sums over the Fermi surface are at 300 K, without spin–orbit coupling. The plasma frequency is Drude's, unscreened. All electrons are taken to have one mean free path λ, which isn't calculated. Correlations that make electrons heavier are left out."], "structure": {"cell": {"a": 4.497, "c": 17.327}, "sites": [["Ba", "3a", 0, 0, 0], ["Au", "3a", 0, 0, 0.1938], ["Zn", "3a", 0, 0, 0.5071], ["Zn", "3a", 0, 0, 0.8098]], "relaxed_in": "r²SCAN", "starting_structure": "a calculated one from the Alexandria database"}, "values": {"plasma_frequency_eV": 5.01, "rms_fermi_velocity_1e5_m_per_s": 7.1, "resistivity_times_mean_free_path_1e-16_ohm_m2": 15.8, "lowest_plasma_frequency_eV": 2.78, "highest_plasma_frequency_eV": 5.82, "resistivity_times_mean_free_path_along_best_axis_1e-16_ohm_m2": 12.3, "resistivity_times_mean_free_path_along_worst_axis_1e-16_ohm_m2": 35.8}, "ground_state": {"method": "r²SCAN", "program": "dft", "energy_above_hull_meV_per_atom": 53, "magnetic_order": "none"}, "notes_on_the_results": {"notes": ["The plasma frequency is 5.82 eV in the ab plane and 2.78 along c, with a root mean square of 5.01. On their own k-mesh, these sums have 0.48 states per eV and atom at the Fermi level.", "The resistivity times λ is 12.3 × 10⁻¹⁶ Ω m² in the ab plane and 35.8 along c, with a harmonic mean of 15.8."]}, "run_times": {"this_property": ["r²SCAN single point with band energies, 3 runs (4 atoms, 500 k-points): from 22 s (bands at 98 k-points) to 31 s (bands at 320 k-points) on 4 vCPUs (Intel Xeon), summing to 78 s.", "BoltzTraP2, band interpolation and Boltzmann transport, 2 runs (4 atoms, 3 bands): 7 s (98 irreducible k-points) and 8 s (264 irreducible k-points) on 4 vCPUs (AMD EPYC).", "Together these used 6.2 vCPU-minutes."]}}